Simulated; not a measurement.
{"formula": "Rb3CaNi2F9", "space_group": "P-3m1", "property": "relaxed structure and formation energy", "method": {"name": "r²SCAN+U (U = 2.4 eV on Ni)", "program": "dft", "known_error": "On oxides and halides with a U in our tests, it missed measured formation enthalpies by 0.03 eV per atom and volumes by 1% on average. Its competing phases and elements may have used any of our builds. Put on one zero, their energies agreed within 0.13 meV per atom in nine of ten, but about one magnetic run in fifty ended in another state."}, "notes": ["A learned potential took the relaxation's first steps, and DFT finished it. No distortion of lower symmetry was looked for, except any that an order of spins or orbitals brings, so the crystal may be unstable against one.", "The hull is built from a list of measured and predicted phases of these elements, in the same method. Most of those were relaxed by a learned potential and then loosely by DFT, which in a few left the potential's cell as it was.", "The energies of the metals with a U, and of O₂, F₂ and Cl₂, each have a shift that is fitted to measured formation enthalpies.", "In our tests on fluorides of Cr and Co, the method favoured the metal's higher valence by about 0.2 eV per metal atom, which bears on the energy above the hull.", "A label such as Rb1 counts that element's sites, in the structure's order.", "The formation energy is relative to bcc Rb, fcc Ca, Ni's fitted energy and F₂'s fitted energy.", "Our list of phases has no other structure of this formula, so none was compared.", "In our tests on five chlorides and bromides, the gap in r²SCAN with a U was up to 1.5 eV too narrow. We have tested no fluoride, whose gap may be several eV too narrow.", "r²SCAN+U can choose the wrong magnetic order, or give one to a crystal that really has none."], "values": {"formation_energy_eV_per_atom": -3.015, "energy_above_hull_meV_per_atom": 2, "band_gap_eV": 5.39, "gap_is_direct": false, "least_direct_gap_eV": 5.41, "density_g_per_cm3": 4.39, "volume_Å3_per_atom": 14.73, "magnetic_order": "antiferromagnetic", "kind_of_order_is_decided_in_this_method": true, "net_moment_μB_per_formula_unit": 0.0, "dimensions_of_bonding": 3, "is_polar": false, "nearest_neighbours_Å": {"Ni–F": 2.01, "Ca–F": 2.22, "Rb–F": 2.92}, "neighbours": {"Rb1": "12 F (6 at 2.94 and 6 at 2.96 Å) [RbF₁₂ cuboctahedron]", "Rb2": "12 F (3 at 2.92, 6 at 2.96 and 3 at 3.05 Å) [RbF₁₂ cuboctahedron]", "Ca": "6 F at 2.22 Å [CaF₆ octahedron]", "Ni": "6 F (3 at 2.01 and 3 at 2.06 Å) [NiF₆ octahedron]", "F1": "2 Ni at 2.06 Å (180° apart) and 4 Rb (2 at 2.92 and 2 at 2.96 Å)", "F2": "1 Ni at 2.01 Å, 1 Ca at 2.22 Å and 4 Rb (1 at 2.94, 2 at 2.96 and 1 at 3.05 Å)"}, "shortest_distances_of_other_pairs_Å": {"Rb–Ni": 3.52, "Rb–Ca": 3.64}, "lowest_mixture_of_other_formulas": [{"formula": "Rb2CaNiF6", "space_group": "Fm-3m", "share_of_atoms": 0.667, "formation_energy_eV_per_atom": -3.202, "structure_is_from": "Alexandria"}, {"formula": "RbNiF3", "space_group": "Pm-3m", "share_of_atoms": 0.333, "formation_energy_eV_per_atom": -2.649, "structure_is_by_analogy": true}], "energy_above_that_mixture_meV_per_atom": 2}, "structure": {"cell": {"a": 5.921, "c": 7.28}, "sites": [["Rb", "1a", 0, 0, 0], ["Rb", "2d", "1/3", "2/3", 0.3252], ["Ca", "1b", 0, 0, 0.5], ["Ni", "2d", "1/3", "2/3", 0.842], ["F", "3e", 0.5, 0, 0], ["F", "6i", 0.1753, 0.8247, 0.6799]], "relaxed_in": "r²SCAN+U (U = 2.4 eV on Ni)", "before_relaxation": {"source": "a calculated one from the Alexandria database", "space_group": "P-3m1", "cell": {"a": 6, "c": 7.374}, "sites": [["Rb", "1a", 0, 0, 0], ["Rb", "2d", "1/3", "2/3", 0.325], ["Ca", "1b", 0, 0, 0.5], ["Ni", "2d", "1/3", "2/3", 0.841], ["F", "3e", 0.5, 0, 0], ["F", "6i", 0.175, 0.825, 0.6795]]}}, "notes_on_the_results": {"notes": ["Through its 6 F, Ca shares corners with 6 Ni. Through its 6 F, Ni shares corners with 3 Ca and 3 Ni (Ni–F–Ni 180°). That count leaves out Rb.", "The RbNiF₃ in the mixture lies 2 meV per atom below a measured form, which is in space group P6_3/mmc (COD 1526766).", "Occupations of the d shells' natural orbitals, out of 1 for each spin, with U = 2.4 eV on Ni: Ni, majority 1.00 × 5 and minority 1.00 × 3, 0.10 × 2.", "The band gap is indirect, from L to K. The least direct gap lies at L."]}, "run_times": {"relaxation_and_ground_state": ["The learned potential PET-OMat, first guess at the structure, which DFT may not use (15 atoms): 8 s on 4 vCPUs (AMD EPYC).", "r²SCAN+U single point, 9 runs: from 15 s (15 atoms, 36 k-points, light settings) to 55 s (30 atoms, 18 k-points, spin-polarised, light settings) on 4 vCPUs (Intel Xeon), summing to 4.0 min.", "r²SCAN+U single point, 4 runs (spin-polarised): from 8 s (30 atoms, 24 k-points, light settings) to 19 s (15 atoms, 240 k-points) on 16 vCPUs, summing to 54 s.", "r²SCAN+U relaxation (15 atoms, 4×4×4 k-mesh, spin-polarised, 5 steps): 10 s on 16 vCPUs (Intel Xeon).", "r²SCAN+U single point with band energies, 2 runs (15 atoms, 240 k-points, spin-polarised): 13 s (bands at 21 k-points) and 38 s (bands at 40 k-points) on 16 vCPUs.", "Together these used 47 vCPU-minutes."]}}